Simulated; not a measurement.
{"formula": "Ti5Si3", "space_group": "P6_3/mcm", "property": "dilute substitutional solute", "of": {"solute": "Ge"}, "method": {"name": "r²SCAN supercell, relaxed in a fixed cell and corrected for its strain", "program": "dft", "known_error": "In pure non-magnetic metals, plain r²SCAN missed 22 measured heats of solution by 0.13 eV on average and up to 0.5, 32 changes of volume by 0.6 Å³ and up to 3.8, with transition metals' the worst, and 18 bindings with a vacancy by 0.07 eV and up to 0.2, and all three heats at saturation were 0.3 to 0.7 eV too high; no compound was checked."}, "notes": ["One atom of Ge took the place of one of Si or Ti in a supercell of 96 atoms that repeats every 10.2 Å, and the atoms were relaxed in the fixed cell. Each of three unlike sites was calculated.", "No site between the atoms was calculated. Each relaxation kept its starting symmetry, so a lower form with less would have been missed. Zero-point motion and the entropy of vibrations are left out.", "An element's sites are numbered in the order in which the structure lists them."], "values": {"replaces": "Si", "heat_of_solution_from_its_element_eV": -1.98, "chemical_potential_of_the_replaced_atom_for_that_heat_from_its_element_eV": -2.13, "heat_of_solution_at_saturation_eV": 0.0, "change_of_volume_Å3_per_solute_atom": 1.6}, "structure": {"cell": {"a": 7.445, "c": 5.112}, "sites": [["Ti", "4d", "1/3", "2/3", 0], ["Ti", "6g", 0.2506, 0, 0.25], ["Si", "6g", 0.6081, 0, 0.25]], "relaxed_in": "r²SCAN", "starting_structure": "a measured one from the Crystallography Open Database"}, "ground_state": {"method": "r²SCAN", "program": "dft", "energy_above_hull_meV_per_atom": 0, "magnetic_order": "none"}, "notes_on_the_results": {"notes": ["Its heat of solution on Si is −1.98 eV, counted from Ge (space group Fd-3m), so dissolving it gives off heat. That is for the growth of the host that favours the solute most, with a chemical potential, counted from the element at 0 K, of −2.13 eV for Si, in equilibrium with solid Ti₂Si (structure by analogy). It would be 1.57 eV on Ti1 and 2.02 eV on Ti2, in the growth that favours each. At saturation the heat on Si is 0.00 eV, with chemical potentials, counted from the elements at 0 K, of −0.81 eV for Ge and −0.95 eV for Si, in equilibrium with solid Ti₅Ge₃ from the Materials Project. With little or no cost even then, it may dissolve far beyond the dilute limit, or form a compound that isn't listed.", "Relaxing moves the nearest atoms: 9 Ti by 0.02 Å outwards on average; 2 Si by 0.02 Å outwards on average. By the cell's stress and the host's bulk modulus, each atom of Ge would swell the crystal by 1.6 Å³, or 11% of a mean atom's volume. No moment was put on the solute."]}, "run_times": {"this_property": ["Choice of a supercell: 2 s on 16 vCPUs (Intel Xeon).", "r²SCAN single point, 9 runs: from 11 s (16 atoms, 900 k-points) to 13 min (96 atoms, 3×3×3 k-mesh, spin-polarised) on 16 vCPUs (AMD EPYC), summing to 34 min.", "r²SCAN relaxation in a fixed cell, 6 runs (96 atoms, 3×3×3 k-mesh): from 77 s (3 steps) to 2.4 min (6 steps) on 16 vCPUs (AMD EPYC), summing to 11 min.", "Together these used 12 vCPU-hours.", "Its runs, timed or not, include those on the perfect crystal, but not any shared ones behind its elements' energies and its competing phases."]}}